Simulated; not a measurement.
{"material": "amorphous Sb₂₀As₁₃Se₅₆S₁₁", "nominal_atomic_percent": {"As": 13.0, "S": 11.0, "Sb": 20.0, "Se": 56.0}, "how_its_cells_were_made": "A learned potential (a NEP) cooled 6 melts of about 100 atoms (starting temperature 1200 K) at 0.7 K/ps, under 0.3 GPa, and another, PET-MAD, annealed them. VASP, in r²SCAN+rVV10 without spin, then relaxed each glass's atoms and volume at 0 K. The melts were cooled under a load, which was chosen to bring six trial glasses near their measured densities. So fast a quench leaves more disorder than a real glass has, and the composition may really crystallise or unmix.", "cell": "Number 5 of 6. One cell's values scatter about the glass's.", "atoms_in_the_cell": {"As": 13, "S": 11, "Sb": 19, "Se": 55}, "structure": {"method": "A learned potential's quench, last relaxed in r²SCAN+rVV10 by our DFT code.", "cubic_cell_side_angstrom": 14.182, "positions_angstrom": {"As": [[13.57, 6.42, 1.31], [10.5, 4.52, 5.17], [12.41, 8.24, 10.29], [1.27, 9.92, 5.27], [5.53, 9.61, 7.49], [9.94, 8.39, 1.71], [10.91, 0.01, 6.29], [1.97, 13.23, 11.1], [8.56, 0.75, 3.67], [5.16, 12.66, 12.77], [10.38, 5.24, 13.98], [12.53, 0.6, 11.35], [2.5, 4.25, 5.0]], "S": [[8.15, 9.61, 2.34], [10.28, 6.73, 5.05], [0.01, 5.73, 10.91], [5.09, 2.78, 3.03], [13.78, 8.68, 8.58], [9.43, 13.17, 1.4], [1.41, 3.63, 6.82], [7.88, 2.25, 5.22], [0.03, 2.49, 9.45], [12.6, 4.39, 1.67], [2.13, 11.73, 0.08]], "Sb": [[4.86, 1.75, 0.81], [1.86, 6.43, 9.37], [12.11, 7.57, 6.7], [3.47, 1.4, 4.26], [7.7, 11.44, 10.32], [13.66, 3.01, 3.43], [3.01, 5.09, 1.74], [12.21, 11.18, 8.13], [9.2, 2.54, 11.84], [11.11, 11.61, 2.28], [13.92, 11.61, 13.72], [2.11, 9.24, 0.33], [1.9, 0.47, 7.81], [4.0, 7.7, 4.54], [5.56, 13.47, 6.74], [11.0, 0.83, 0.44], [1.64, 3.09, 11.28], [12.82, 4.53, 9.2], [7.96, 11.09, 0.22]], "Se": [[6.62, 13.69, 2.64], [2.48, 8.47, 6.68], [0.43, 0.14, 12.63], [0.92, 2.5, 1.22], [3.25, 1.04, 10.56], [13.91, 9.51, 1.26], [13.12, 13.13, 1.54], [10.73, 10.15, 0.05], [5.31, 11.1, 0.4], [4.44, 5.34, 5.74], [4.88, 7.47, 8.6], [7.78, 9.88, 8.15], [4.8, 6.97, 2.14], [7.46, 13.33, 12.75], [7.94, 1.22, 8.51], [7.98, 9.3, 12.34], [10.46, 13.13, 8.41], [1.12, 6.31, 3.99], [13.77, 5.22, 6.82], [11.0, 10.24, 10.27], [12.85, 12.94, 5.51], [10.84, 6.83, 8.99], [9.75, 5.11, 11.67], [13.87, 8.17, 4.42], [2.85, 9.9, 3.51], [6.59, 2.84, 11.5], [3.23, 12.45, 7.21], [12.27, 2.5, 12.8], [0.82, 8.92, 12.2], [8.77, 2.31, 0.19], [6.24, 8.73, 5.33], [10.9, 13.4, 12.45], [4.64, 1.72, 6.66], [8.62, 6.75, 0.62], [5.11, 11.32, 10.67], [1.39, 6.07, 14.11], [0.42, 13.01, 9.26], [2.46, 0.72, 1.36], [0.08, 0.65, 5.77], [4.73, 13.19, 3.91], [11.59, 1.56, 3.18], [6.39, 13.82, 9.39], [8.33, 4.11, 4.12], [4.25, 4.0, 13.89], [5.76, 8.47, 12.5], [6.12, 6.29, 11.87], [10.79, 2.82, 8.52], [11.01, 9.84, 6.18], [6.88, 3.23, 9.21], [12.08, 6.92, 13.62], [2.67, 8.53, 10.79], [9.12, 13.06, 5.11], [6.77, 6.54, 9.6], [9.52, 4.39, 7.46], [3.44, 4.47, 10.07]]}}, "density": {"method": "The volume that VASP's r²SCAN+rVV10 gave after the learned potential's quench.", "known_error": "It was about 4% under the measured density in 32 chalcogenide glasses and films.", "g_per_cm3": 4.65}, "thermal_conductivity": {"method": "Calculated by the harmonic theory of Allen and Feldman, in r²SCAN+rVV10 without spin, by our plane-wave PAW DFT code. That relaxed the cell's atoms again at its volume, to 0.003 eV/Å, and found its force constants by perturbation theory, at 300 eV and Γ. They were interpolated to 4×4×4 wavevectors. The long-ranged forces of the Born charges are left out in this cell, where the filled and empty levels at that k-point, which may be a defect's, lie within 0.5 eV, and the levels there are smeared by 0.05 eV. A mode's diffusivity sums its couplings to the others by the heat flux, and we gave that sum's delta function a Gaussian's standard deviation of 0.38 meV, which is four spacings of the lower half of the modes. The modes have Bose–Einstein statistics, and the structure is frozen at every temperature. Anharmonicity, the long free paths of sound waves, any electrons' heat and a film's interfaces are left out.", "known_error": "It usually reads low, and it failed its check on changes. For about 35 chalcogenide glasses and films at room temperature, it gave a median of about 0.75 of the measured value, and 0.6 to 1.15 for eight in ten. Most bulk selenides read about 0.7, as did Ge₂Sb₂Te₅, the best-measured film, while one laboratory's films and two Te-rich glasses mostly read high. It followed the changes among bulk Ge–Ga–Se glasses, but among like tellurides it did worse than assuming none. Other temperatures are unchecked, and many such glasses soften or crystallise below 600 K.", "at_300_k_w_per_m_k": 0.135, "along_x_y_and_z_at_300_k_w_per_m_k": [0.127, 0.155, 0.124], "by_temperature_w_per_m_k": {"100 K": 0.123, "150 K": 0.13, "200 K": 0.133, "250 K": 0.134, "300 K": 0.135, "400 K": 0.136, "500 K": 0.136, "600 K": 0.137}}, "run_times": ["r²SCAN+rVV10 relaxation, perturbation theory and Allen–Feldman sums in our DFT code (98 atoms): 836 s on 16 vCPUs (AMD EPYC)."]}